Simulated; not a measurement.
{"film": "Ir", "face": "Ir(111)", "precursor": "Ir(C2H4)2(acac)", "co_reactants": ["O2", "CH3OH"], "abbreviations": {"Hacac": "acetylacetone (enol), C5H8O2", "acac": "acetylacetonate, C5H7O2"}, "about": "A calculated cycle of thermal atomic layer deposition (ALD), in growth on one face of the film itself, so it says nothing of nucleation on another material. Its values are calculated, and use a measurement only where they say so. The precursor and the process may never have been tried, and volatility wasn't calculated. * marks an adsorbed species, (g) a gas and (s) a solid. Formulas show which atoms are joined, and no multiple bonds.", "caveat": "In rev-vdW-DF2's tests of this slab with Cl, CO and an adatom, a finer k-mesh than the energies' moved an energy of adsorption by up to 0.02 eV (1.0%), a wider cell (where the site was the same) by 0.05 eV (2.3%), and more held layers by 0.06 eV (2.9%), where the percentages are of those energies' mean size.", "series": ["Thermal ALD on Ir(111) with O2 and then CH3OH, in which the metal's precursor changes", "Thermal ALD on Ir(111) from Ir(C2H4)2(acac), in which the co-reactant changes", "Thermal ALD from Ir(C2H4)2(acac) and O2 and then CH3OH, in which the film or its face changes"], "conditions": "Ir(C2H4)2(acac) at 10 Pa for 2 s, then O2 at 100 Pa for 10 s, then CH3OH at 100 Pa for 10 s, each followed by 5 s in vacuum.", "method": {"slab": "The slab was cut from the crystal at rev-vdW-DF2's lattice (a = 3.859 Å), and is 11.1 Å thick, with its lowest 67% of atoms held.", "dft": "Plane-wave PAW DFT in our DFT code. Each adsorbed fragment and each step was calculated alone on a slab about 11 to 14 Å wide. Learned potentials proposed poses and paths, and rev-vdW-DF2 gave the structures and the adsorbates' harmonic vibrations. r²SCAN+rVV10, optB88-vdW and RPBE are single points on those. optB88-vdW is close kin to rev-vdW-DF2, so their agreement shows little. RPBE has no dispersion, and can leave a molecule unbound on those structures, which acts as a false barrier to its landing, so its kinetics means little for bulky precursors.", "network": "The steps were listed by rule: the loss of each ligand, the scissions of small fragments, chosen transfers of H and of ligands, and the ways to volatile products. A step outside that list may be faster. A metal complex or silane that any of our cycles doses is taken only in the pose in which it lands, even where a step makes it on the face. Some have a form that is lower by 0.2 to about 2 eV, so such a step can be far too slow. A larger ligand breaks down only by the one or two routes that a rough search with the learned potential PET-MAD found easiest, and takes H in one order. That choice matters: for one Ru precursor, adding other cycles' carbon fragments cut the growth 7 to 600 times, and the precursor's own deposition thousands of times.", "rates": "Harmonic transition-state theory, on the adsorbates' own modes less a saddle's lowest, with those under 50 cm⁻¹ raised to that, and ideal gases with their full entropy. There's no tunnelling, and equivalent paths count once. Diffusion and a molecule's landing in its adsorbed state are assumed to have no barrier. An atom joins or leaves a solid, with no barrier, as a bare adatom. On a flat face a lone one usually lies well above the solid, so the last ligand may leave more easily at a real step or island. A metal atom can also do so with one of the face's O, as at a kink, and in a further run with one halogen. Either can give etching, which may or may not be real. Where DFT's layers of a compound film's own elements, or of Al or Zn, gather into islands, atoms also pass straight between those and the solids, which can speed etching as well as growth, though a step's values are a lone adatom's. Other atoms first have to leave theirs.", "simulation": "Our own mean-field rate equations, with 15 sites a nm² and nothing fitted to measurements, ran from the clean face for up to 100 cycles. Residues can go on building up for thousands, so even a growth that isn't marked as still changing may later fall, or stop. By-products never return, one with a metal, Si or B but no C or H leaves no faster than its vapour pressure in that functional allows (where it isn't also a reactant, and the calculated solids and 100 Pa of O2 can make it up; RPBE's is often many powers of ten above the others', and can give false etching), and the face keeps its structure. In a cycle, residues stay on top and block the face, and a solid that their chemical potentials favour is only noted. The precursor was also run by itself, on the steps that all its cycles on this face share, and once more with its metal's carbides, nitrides, oxides and phosphides free to grow and one atomic layer of the film within reach. Any carbon of its own can also become graphite, with no barrier, in a third such run, and in no other. In those three its own O, and its N except on a nitride, are crowded as its other fragments are. No other solid has a surface of its own, so the model can miss the growth of an oxide that ends a real window. The cycles ended sooner only where they repeated exactly, or were very slow to integrate. Any others are marked as still changing if their deposit varied by over 5% plus 0.005 atoms a nm² in the last 30, unless they swing. A swing's mean can depend on the time steps. Bare foreign adatoms that are under 1e-20 a site name no solid, unless the face also holds islands of them, or bare carbon chains.", "crowding": "A fragment's binding weakens as in DFT's layers of it, or of one with the same two or more atoms other than H, and steeply beyond the densest, which a small cell can make too sharp for a large ligand. Any other, and NH3, is raised by the layer's spreading pressure times its van der Waals footprint, and if it's volatile by at most its binding. Any attraction in DFT's layers is left out, unless single atoms gather into islands. A gas with a calculated vapour pressure counts as volatile above 1e-4 Pa, a sharp switch that can itself start or stop the growth. Only this cycle's own layers lend their curves, so another cycle on this face may crowd the same fragment differently. A molecule that may lie on top of the layer takes almost no room, so one that evaporates slowly can pile up past a layer. A metal complex's saddle is raised as its reactants are, and any other by the mean of its two sides. There are no hydrogen bonds between unlike species, so NH3 and H2O are hindered too much. In 5678 of our rev-vdW-DF2 calculations of a fragment or a saddle in a layer of another, made after this rule was chosen, the mean rise was 0.52 eV, and 0.80 eV by this rule, whose mean error was 0.50 eV (77% of the rises' mean size). 40% of those layers were of O, CO, Cl or F, and 75% on pure metals. A full layer can jam, since a step's products need their whole size in it, which can give a false lack of growth. Growth can be very sensitive to those sizes: making one residue 7% smaller cut one cycle's a hundredfold, and giving fragments that differ only in H their own sizes, in place of one, moved some onsets by over 200 K, in several functionals alike. The model also assumes that H crowds only H, that bare metal atoms crowd only each other, that a co-reactant's own O, N, halogen, Si, B, Al or Zn species crowd only each other (but for O beside a halide or oxide precursor), and that all the rest crowd each other. In DFT's layers those groups do crowd each other. The assumption stands in for a real layer's defects and for reactions on top of it, so the groups' amounts can add up to more than a real face holds. One further run has a single group. Where a layer was calculated in two cells, and its lone fragment binds more strongly in the wider one than in the narrower, that gain is left out, as is any smaller repulsion."}, "checks_against_measurements": ["This model missed our pass mark against published processes (70% of each outcome right, and temperatures within 50 K, better than guessing their median and 75% in order). So did an earlier version, whose cases guided its changes. It ran at its own doses, on flat faces, and is fitted to no case, but wasn't built blind to any. Growth counted, self-limited or not, at any temperature that the paper tried, unless one foreign solid stayed favoured. The figures are rev-vdW-DF2's. Its new cases are too few for a pass. Of 6 processes that grew the metal, it grew it in 3, but all of those are just old cases with one more dose. In 6 that grew an oxide or a nitride, it grew no metal, but nothing else either. For 7 precursors, its temperatures of decomposition were a mean 219 K from the published ones (42% of the absolute temperature; +162 K with its sign), or 120 K (23%; +40 K) if their carbon can become graphite, against 85 K for guessing their median. Many of the published ones are only upper bounds, and one is disputed. On the old cases, which are no test of the changes, it grew the metal in 19 of the 24 that did (RPBE in 4, and rev-vdW-DF2 in 2 if every adsorbate crowds every other), and wrongly in 3 of the 11 that didn't. It was off by 78 K (16%; +58 K) in 18 lowest reported temperatures of growth, against 47 K for guessing, and by 267 K (50%; +255 K) in 8 of decomposition, or 126 K (24%; +37 K) with graphite, against 86 K. Temperatures outside 50 to 650 °C count as those ends, and without graphite 9 of the 15 precursors didn't decompose below 650 °C. Most of the processes that grew the metal burn the ligands of Ru, Rh or Ir, and none confirms the model's growth from a chloride, or of a silicide or an aluminide.", "Against the tabulated enthalpies of 26 whole reactions of 12 precursors (halides, carbonyls and RuO₄), for each molecule of precursor, the mean absolute error was 1.57 eV (47% of the mean size) in rev-vdW-DF2, 1.59 (47%) in r²SCAN+rVV10, 1.94 (57%) in optB88-vdW and 1.76 (52%) in RPBE. Every one was too far uphill in every method, so the methods' spread doesn't show this error. VASP repeated three of them in all but RPBE, and was a further 0.05 to 0.36 eV uphill (2% to 13% of the error). In rev-vdW-DF2, 93 differences between them of over 0.3 eV (5.1 on average) were 15% off, and 95% had the right sign. So rev-vdW-DF2 missed our pass mark (0.5 eV and 15%). For 3 that burn two precursors' ligands, the mean absolute error was 5.53 eV (8.9% of the mean size) in rev-vdW-DF2, 4.46 (7.1%) in r²SCAN+rVV10, 5.67 (9.1%) in optB88-vdW and 4.88 (7.8%) in RPBE. So rev-vdW-DF2 missed our pass mark (the same).", "Against 15 barriers of small molecules on Ru, Rh, Ir and NiAl, derived from measurements (three are those of functionals that match molecular beams, one of them RPBE), the mean absolute error was 0.41 eV (46% of the mean size) in rev-vdW-DF2, 0.50 (55%) in r²SCAN+rVV10, 0.35 (39%) in optB88-vdW and 0.16 (18%) in RPBE. On average rev-vdW-DF2 put the 7 from the gas 0.56 eV (77%) too low, the 5 splittings on the surface 0.29 eV (31%) too low and the 3 recombinations 0.28 eV (22%) too high. In rev-vdW-DF2, 29 differences between them of over 0.2 eV (0.87 on average) were 58% off, and 86% had the right sign. So rev-vdW-DF2 missed our pass mark (0.2 eV and 25%, with differences under 50% off and 85% right in sign). RPBE met it. Trends between faces are barely tested. No measured case had a halogen, a precursor or a large ligand, or was on Mo or a silicide.", "Against 9 binding energies of H, O and small molecules on Ru, Rh and Ir, derived from measurements, the mean absolute error was 0.33 eV (29% of the mean size) in rev-vdW-DF2, 0.49 (43%) in r²SCAN+rVV10, 0.33 (29%) in optB88-vdW and 0.29 (25%) in RPBE. In rev-vdW-DF2, all of them were too strong. RPBE's error is mostly that of NH₃ and two alkanes, which it binds too weakly or not at all. In rev-vdW-DF2, 7 differences between them of over 0.2 eV (0.61 on average) were 25% off, and 100% had the right sign. So rev-vdW-DF2 missed our pass mark (0.2 eV and 25%, with differences under 50% off and 85% right in sign). Trends between faces are barely tested. No measured case had a halogen, a precursor or a large ligand, or was on Mo or a compound."], "this_network": {"fragments": 61, "steps": {"with a saddle": 116, "with no saddle on their lowest proposed path": 2, "with an estimated top": 3, "left out for want of a value": 2}, "layers": 12, "left_out": ["Ir(C2H4)2(acac)* + O* → Ir(C2H4)2* + CH3C(O)2CHC(CH3)O*", "CH3CH* + O* → CH3C* + OH*"]}, "how_steps_are_given": "Each functional's list is the reaction energy and the barrier (electronic, in eV), and log10 of the rate constant per second at 200, 300 and 400 °C. All are for the bare face, and count from reactants that lie apart, so crowding changes them. A rate is the constant times each reactant's coverage, and a landing's is for one site at its dose's pressure. The bonds and the prefactor are rev-vdW-DF2's, and the prefactor goes with the electronic barrier at 300 °C. The lists of fastest steps rank only scissions, chosen transfers and desorption, and not additions or most other reverse steps, which may be faster.", "cycle": {"simulation": "rev-vdW-DF2's at 225 °C", "outcome": "self-limited growth", "its last cycle's balance for each Ir atom, to two figures, without traces but with side reactions, which an endless supply of gas can make huge": "Ir(C2H4)2(acac)(g) + 15 CH3OH(g) + 8.4 O2(g) → Ir(s) + 0.081 Hacac(g) + 1.3 C2H4(g) + 8.4 CO2(g) + HCHO(g) + 11 CO(g) + 28 H2(g) + 4.4 H2O(g)", "route": "One closed route along that cycle's net flows, for one unit of Ir. Others run beside it, so its net reaction needn't be the balance. On balance this route takes up no CH3OH.", "net": {"reaction": "Ir(C2H4)2(acac)(g) + 35/4 O2(g) → Ir(s) + 7 CO2(g) + 2 CO(g) + 4 H2(g) + 7/2 H2O(g)", "electronic energy, and free energy at 200, 300 and 400 °C with each gas at 1 bar, in eV": {"rev-vdW-DF2": [-33.57, -38.36, -39.21, -40.08], "r²SCAN+rVV10": [-32.68, -37.47, -38.33, -39.19], "optB88-vdW": [-33.61, -38.4, -39.26, -40.12], "RPBE": [-33.42, -38.2, -39.06, -39.93]}, "agreement": "The functionals agree on the sign at 300 °C, where they differ by up to 0.93 eV, or 2% of its mean size.", "by_other_methods": {"about": "Enthalpy at 298 K, partly from measurement. The gases and the solid's free atoms are in each method, in Gaussians, with rev-vdW-DF2's vibrations. The atoms condense by their elements' measured enthalpies of sublimation (CRC Handbook, 2000), and a compound forms from its elements in rev-vdW-DF2. It has no spin–orbit coupling, whose lowering of a heavy atom would put deposition further downhill. No rate or simulation uses it. Against the tabulated enthalpies of 12 reductions of gaseous halides and oxides by H₂, the mean absolute error was 0.46 eV (20% of the mean size) in ωB97M-V, 0.55 (23%) in ωB97M(2) and 0.35 (15%) in CCSD(T). So ωB97M-V missed our pass mark (0.5 eV and 15%). On the 26 reactions by which the slabs' methods were checked, the mean absolute error was 0.72 eV (21% of the mean size) in ωB97M-V, 0.85 (25%) in ωB97M(2) and 0.32 (9.4%) in CCSD(T). On the 3 that burn ligands, the mean absolute error was 1.68 eV (2.7% of the mean size) in ωB97M-V, 1.68 (2.7%) in ωB97M(2) and 0.32 (2.1%) in CCSD(T) (on the 1 that gave a value). No scored case had Rh or Ir.", "enthalpy_at_25_°C_eV": {"CCSD(T)": -36.82, "ωB97M-V": -36.13, "ωB97M(2)": -35.78}}}, "doses": [{"dose": "Ir(C2H4)2(acac)", "sum": "Ir(C2H4)2(acac)(g) → Ir(s) + 2 CO(g) + 4 H2(g) + 7 CH*", "steps": [{"step": "Ir(C2H4)2(acac)(g) → Ir(C2H4)2(acac)*", "rev-vdW-DF2": [-2.49, 0.0, 3.6, 3.6, 3.6], "r²SCAN+rVV10": [-3.06, 0.0, 3.6, 3.6, 3.6], "optB88-vdW": [-2.48, 0.0, 3.6, 3.6, 3.6], "RPBE": [0.33, 0.33, -7.3, -6.5, -6.0]}, {"step": "Ir(C2H4)2(acac)* → Ir(C2H4)2* + acac*", "note": "Its top is the highest of several saddles.", "rev-vdW-DF2": [-0.51, 0.44, 8.9, 9.6, 10.2], "r²SCAN+rVV10": [-0.61, 0.47, 8.6, 9.4, 10.0], "optB88-vdW": [-0.42, 0.46, 8.7, 9.5, 10.1], "RPBE": [-0.75, 0.32, 10.2, 10.7, 11.1], "bonds_at_the_saddle": "Ir–O 2.61 Å", "log10_prefactor": 13.5}, {"step": "acac* → CH3C(CH)O* + CH3CO*", "rev-vdW-DF2": [-0.71, 0.39, 9.1, 9.8, 10.3], "r²SCAN+rVV10": [-0.8, 0.41, 9.0, 9.7, 10.2], "optB88-vdW": [-0.7, 0.37, 9.3, 10.0, 10.4], "RPBE": [-0.94, 0.36, 9.5, 10.1, 10.6], "bonds_at_the_saddle": "C–C 2.10 Å", "log10_prefactor": 13.2}, {"step": "Ir(C2H4)2* → Ir(C2H4)* + C2H4*", "rev-vdW-DF2": [-0.24, 0.26, 10.0, 10.4, 10.7], "r²SCAN+rVV10": [-0.21, 0.28, 9.7, 10.2, 10.5], "optB88-vdW": [-0.24, 0.27, 9.8, 10.3, 10.6], "RPBE": [-0.31, 0.32, 9.4, 9.9, 10.2], "bonds_at_the_saddle": "Ir–C 2.86 Å", "log10_prefactor": 12.7}, {"step": "CH3C(CH)O* → CH3CO* + CH*", "rev-vdW-DF2": [-0.5, 0.61, 6.7, 7.7, 8.4], "r²SCAN+rVV10": [-0.59, 0.6, 6.7, 7.8, 8.5], "optB88-vdW": [-0.45, 0.69, 5.8, 7.0, 7.8], "RPBE": [-0.42, 0.76, 5.1, 6.4, 7.3], "bonds_at_the_saddle": "C–C 1.77 Å", "log10_prefactor": 13.1}, {"step": "Ir(C2H4)* → Ir* + C2H4*", "rev-vdW-DF2": [0.68, 1.09, 0.6, 2.5, 3.9], "r²SCAN+rVV10": [0.74, 1.11, 0.4, 2.4, 3.8], "optB88-vdW": [0.67, 1.12, 0.3, 2.3, 3.7], "RPBE": [1.04, 1.48, -3.6, -0.9, 1.0], "bonds_at_the_saddle": "Ir–C 2.36 Å", "log10_prefactor": 12.1}, {"step": "CH3CO* → CH2CO* + H*", "times": "2", "rev-vdW-DF2": [0.23, 0.95, 3.2, 4.7, 5.8], "r²SCAN+rVV10": [0.11, 0.88, 3.9, 5.4, 6.4], "optB88-vdW": [0.33, 1.08, 1.8, 3.5, 4.8], "RPBE": [0.49, 1.19, 0.6, 2.6, 4.0], "bonds_at_the_saddle": "C–H 1.48 Å", "log10_prefactor": 13.1}, {"step": "CH2CO* → CHCO* + H*", "times": "2", "rev-vdW-DF2": [-0.23, 0.38, 10.8, 11.3, 11.7], "r²SCAN+rVV10": [-0.17, 0.45, 10.1, 10.7, 11.2], "optB88-vdW": [-0.22, 0.42, 10.3, 10.9, 11.4], "RPBE": [-0.35, 0.26, 12.1, 12.4, 12.6], "bonds_at_the_saddle": "C–H 1.43 Å", "log10_prefactor": 14.7}, {"step": "C2H4* → CH2CH* + H*", "times": "2", "rev-vdW-DF2": [-0.17, 0.28, 10.9, 11.2, 11.4], "r²SCAN+rVV10": [-0.25, 0.2, 11.7, 11.8, 12.0], "optB88-vdW": [-0.08, 0.4, 9.6, 10.1, 10.5], "RPBE": [-0.06, 0.39, 9.7, 10.2, 10.6], "bonds_at_the_saddle": "C–H 1.48 Å", "log10_prefactor": 13.6}, {"step": "CHCO* → CO* + CH*", "times": "2", "rev-vdW-DF2": [-1.31, 0.41, 9.4, 10.1, 10.6], "r²SCAN+rVV10": [-1.49, 0.37, 9.9, 10.5, 10.9], "optB88-vdW": [-1.3, 0.44, 9.2, 9.9, 10.4], "RPBE": [-1.37, 0.39, 9.6, 10.3, 10.8], "bonds_at_the_saddle": "C–C 1.66 Å", "log10_prefactor": 13.7}, {"step": "CH2CH* → C2H2* + H*", "times": "2", "rev-vdW-DF2": [-0.35, 0.32, 10.6, 11.1, 11.4], "r²SCAN+rVV10": [-0.48, 0.21, 11.8, 12.0, 12.2], "optB88-vdW": [-0.29, 0.42, 9.5, 10.2, 10.6], "RPBE": [-0.29, 0.38, 10.0, 10.5, 10.9], "bonds_at_the_saddle": "C–H 1.37 Å", "log10_prefactor": 13.8}, {"step": "C2H2* → 2 CH*", "times": "2", "rev-vdW-DF2": [-0.63, 0.63, 6.7, 7.7, 8.5], "r²SCAN+rVV10": [-0.71, 0.61, 6.9, 7.9, 8.7], "optB88-vdW": [-0.56, 0.67, 6.2, 7.4, 8.2], "RPBE": [-0.58, 0.66, 6.4, 7.5, 8.3], "bonds_at_the_saddle": "C–C 2.33 Å", "log10_prefactor": 13.3}, {"step": "CO* → CO(g)", "times": "2", "rev-vdW-DF2": [2.18, 2.18, -6.5, -2.7, 0.0], "r²SCAN+rVV10": [2.43, 2.43, -9.2, -4.8, -1.8], "optB88-vdW": [2.13, 2.13, -6.0, -2.3, 0.4], "RPBE": [1.8, 1.8, -2.5, 0.7, 2.9], "log10_prefactor": 16.5}, {"step": "2 H* → H2*", "times": "4", "rev-vdW-DF2": [0.96, 1.01, 4.0, 6.0, 7.3], "r²SCAN+rVV10": [1.18, 1.19, 2.2, 4.4, 6.0], "optB88-vdW": [0.88, 0.95, 4.7, 6.5, 7.8], "RPBE": [0.77, 0.93, 4.9, 6.7, 7.9], "bonds_at_the_saddle": "H–H 0.76 Å", "log10_prefactor": 14.9}, {"step": "H2* → H2(g)", "times": "4", "rev-vdW-DF2": [0.05, 0.05, 11.1, 11.0, 11.0], "r²SCAN+rVV10": [0.06, 0.06, 11.0, 10.9, 10.9], "optB88-vdW": [0.06, 0.06, 11.0, 10.9, 10.9], "RPBE": [-0.02, 0.0, 11.8, 11.6, 11.5], "log10_prefactor": 11.4}, {"step": "Ir* → Ir(s)", "reaction_energy_eV": {"rev-vdW-DF2": -1.83, "r²SCAN+rVV10": -1.93, "optB88-vdW": -1.73, "RPBE": -1.72}}]}, {"dose": "O2", "sum": "35/4 O2(g) + 7 CH* → 7 CO2(g) + 7/2 H2O(g)", "steps": [{"step": "O2(g) → O2*", "times": "35/4", "rev-vdW-DF2": [-1.59, 0.0, 5.2, 5.1, 5.1], "r²SCAN+rVV10": [-1.55, 0.0, 5.2, 5.1, 5.1], "optB88-vdW": [-1.61, 0.0, 5.2, 5.1, 5.1], "RPBE": [-0.87, 0.0, 5.2, 5.1, 5.1]}, {"step": "O2* → 2 O*", "times": "35/4", "rev-vdW-DF2": [-2.37, 0.13, 11.9, 12.1, 12.3], "r²SCAN+rVV10": [-2.57, 0.22, 10.9, 11.3, 11.6], "optB88-vdW": [-2.37, 0.1, 12.2, 12.4, 12.5], "RPBE": [-2.16, 0.13, 11.8, 12.1, 12.2], "bonds_at_the_saddle": "O–O 1.68 Å", "log10_prefactor": 13.2}, {"step": "CH* + O* → HCO*", "times": "7", "rev-vdW-DF2": [0.29, 1.7, -4.9, -1.7, 0.5], "r²SCAN+rVV10": [0.35, 1.84, -6.3, -2.9, -0.5], "optB88-vdW": [0.21, 1.69, -4.7, -1.6, 0.6], "RPBE": [0.12, 1.67, -4.5, -1.4, 0.8], "bonds_at_the_saddle": "C–O 1.88 Å", "log10_prefactor": 13.2}, {"step": "HCO* → CO* + H*", "times": "7", "rev-vdW-DF2": [-1.07, 0.51, 8.8, 9.6, 10.2], "r²SCAN+rVV10": [-1.16, 0.61, 7.7, 8.8, 9.5], "optB88-vdW": [-1.07, 0.5, 8.9, 9.7, 10.3], "RPBE": [-1.24, 0.36, 10.4, 10.9, 11.3], "bonds_at_the_saddle": "C–H 1.18 Å", "log10_prefactor": 14.1}, {"step": "CO* + O* → CO2*", "times": "7", "rev-vdW-DF2": [0.8, 1.28, -0.9, 1.5, 3.2], "r²SCAN+rVV10": [0.99, 1.42, -2.3, 0.4, 2.2], "optB88-vdW": [0.75, 1.3, -1.0, 1.4, 3.0], "RPBE": [0.36, 1.35, -1.5, 1.0, 2.7], "bonds_at_the_saddle": "O–C 1.76 Å", "log10_prefactor": 12.8}, {"step": "CO2* → CO2(g)", "times": "7", "rev-vdW-DF2": [0.17, 0.17, 12.3, 12.5, 12.6], "r²SCAN+rVV10": [0.26, 0.26, 11.4, 11.7, 11.9], "optB88-vdW": [0.22, 0.22, 11.8, 12.0, 12.2], "RPBE": [-0.1, 0.0, 13.0, 13.1, 13.1], "log10_prefactor": 14.0}, {"step": "H* + O* → OH*", "times": "7", "rev-vdW-DF2": [0.26, 1.18, 1.0, 3.1, 4.6], "r²SCAN+rVV10": [0.29, 1.33, -0.6, 1.8, 3.5], "optB88-vdW": [0.25, 1.21, 0.7, 2.9, 4.4], "RPBE": [0.2, 1.17, 1.1, 3.2, 4.7], "bonds_at_the_saddle": "O–H 1.43 Å", "log10_prefactor": 13.5}, {"step": "2 OH* → H2O* + O*", "times": "7/2", "rev-vdW-DF2": [-0.49, 0.0, 13.0, 13.1, 13.1], "r²SCAN+rVV10": [-0.47, 0.0, 13.0, 13.1, 13.1], "optB88-vdW": [-0.48, 0.0, 13.0, 13.1, 13.1], "RPBE": [-0.58, 0.0, 13.0, 13.1, 13.1], "bonds_at_the_saddle": "O–H 1.23 Å, H–O 1.20 Å", "log10_prefactor": 13.1}, {"step": "H2O* → H2O(g)", "times": "7/2", "rev-vdW-DF2": [0.53, 0.53, 10.0, 10.8, 11.3], "r²SCAN+rVV10": [0.7, 0.7, 8.2, 9.3, 10.1], "optB88-vdW": [0.52, 0.52, 10.1, 10.9, 11.4], "RPBE": [0.08, 0.08, 13.0, 13.1, 13.1], "log10_prefactor": 15.5}]}]}, "competing_reactions": {"fastest_steps_of_each_reactant_and_ligand": {"Ir(C2H4)2(acac)*": [{"step": "Ir(C2H4)2(acac)* + H* → Ir(C2H4)2* + Hacac*", "note": "Its top isn't a converged saddle, but is held where a learned potential's was.", "rev-vdW-DF2": [-0.41, 0.37, 10.7, 11.3, 11.7], "r²SCAN+rVV10": [-0.48, 0.55, 8.8, 9.7, 10.4], "optB88-vdW": [-0.3, 0.38, 10.6, 11.2, 11.6], "RPBE": [-0.61, 0.12, 13.0, 13.1, 13.1], "log10_prefactor": 14.6}, {"step": "Ir(C2H4)2(acac)* → Ir(CH3C(O)CC(CH3)O)(C2H4)2* + H*", "rev-vdW-DF2": [-0.61, 0.67, 8.8, 9.7, 10.4], "r²SCAN+rVV10": [-0.7, 0.67, 8.8, 9.7, 10.4], "optB88-vdW": [-0.52, 0.78, 7.6, 8.8, 9.6], "RPBE": [-0.67, 0.61, 9.4, 10.3, 10.9], "bonds_at_the_saddle": "C–H 1.59 Å", "log10_prefactor": 15.6}, {"step": "Ir(C2H4)2(acac)* → Ir(C2H4)2* + acac*", "values": "as above"}, {"step": "Ir(C2H4)2(acac)* → Ir(C2H4)2(acac)(g)", "rev-vdW-DF2": [2.49, 2.49, -6.1, -1.5, 1.6], "r²SCAN+rVV10": [3.06, 3.06, -12.2, -6.6, -2.6], "optB88-vdW": [2.48, 2.48, -6.0, -1.5, 1.7], "RPBE": [-0.33, 0.0, 13.0, 13.1, 13.1], "log10_prefactor": 20.3}], "O2*": [{"step": "O2* → 2 O*", "values": "as above"}, {"step": "O2* → O2(g)", "rev-vdW-DF2": [1.59, 1.59, 0.3, 3.2, 5.1], "r²SCAN+rVV10": [1.55, 1.55, 0.8, 3.6, 5.5], "optB88-vdW": [1.61, 1.61, 0.2, 3.0, 5.0], "RPBE": [0.87, 0.87, 8.0, 9.5, 10.5], "log10_prefactor": 17.2}], "CH3OH*": [{"step": "CH3OH* → CH3OH(g)", "rev-vdW-DF2": [0.71, 0.71, 9.6, 10.7, 11.4], "r²SCAN+rVV10": [0.9, 0.9, 7.5, 9.0, 10.0], "optB88-vdW": [0.73, 0.73, 9.4, 10.5, 11.3], "RPBE": [0.04, 0.04, 13.0, 13.1, 13.1], "log10_prefactor": 16.9}, {"step": "acac* + CH3OH* → Hacac* + CH3O*", "rev-vdW-DF2": [0.27, 0.27, 9.8, 10.4, 10.8], "r²SCAN+rVV10": [0.21, 0.21, 10.3, 10.8, 11.2], "optB88-vdW": [0.29, 0.29, 9.6, 10.2, 10.6], "RPBE": [0.51, 0.51, 7.2, 8.2, 9.0], "bonds_at_the_saddle": "O–H 1.30 Å, O–H 1.16 Å", "log10_prefactor": 12.7}, {"step": "CH3OH* → CH2OH* + H*", "rev-vdW-DF2": [-0.22, 0.72, 6.8, 7.9, 8.7], "r²SCAN+rVV10": [-0.32, 0.75, 6.5, 7.7, 8.5], "optB88-vdW": [-0.16, 0.81, 5.9, 7.1, 8.1], "RPBE": [-0.01, 0.75, 6.5, 7.7, 8.5], "bonds_at_the_saddle": "C–H 1.53 Å", "log10_prefactor": 14.3}], "C2H4*": [{"step": "C2H4* → CH2CH* + H*", "values": "as above"}, {"step": "C2H4* → C2H4(g)", "rev-vdW-DF2": [1.39, 1.39, 2.7, 5.1, 6.8], "r²SCAN+rVV10": [1.6, 1.6, 0.4, 3.2, 5.2], "optB88-vdW": [1.35, 1.35, 3.1, 5.5, 7.1], "RPBE": [0.61, 0.61, 11.0, 12.0, 12.7], "log10_prefactor": 17.3}, {"step": "C2H4* + O* → CH2CH* + OH*", "rev-vdW-DF2": [0.09, 1.26, 0.9, 3.0, 4.5], "r²SCAN+rVV10": [0.05, 1.34, 0.1, 2.3, 3.9], "optB88-vdW": [0.17, 1.33, 0.2, 2.4, 4.0], "RPBE": [0.14, 1.34, 0.2, 2.4, 3.9], "bonds_at_the_saddle": "C–H 1.37 Å, H–O 1.24 Å", "log10_prefactor": 14.1}], "acac*": [{"step": "acac* + CH3OH* → Hacac* + CH3O*", "values": "as above"}, {"step": "acac* → CH3C(O)CC(CH3)O* + H*", "rev-vdW-DF2": [-0.39, 0.5, 9.4, 10.2, 10.7], "r²SCAN+rVV10": [-0.48, 0.52, 9.2, 10.0, 10.5], "optB88-vdW": [-0.36, 0.51, 9.2, 10.0, 10.6], "RPBE": [-0.46, 0.32, 11.2, 11.7, 12.0], "bonds_at_the_saddle": "C–H 1.48 Å", "log10_prefactor": 14.5}, {"step": "acac* → CH3C(CH)O* + CH3CO*", "values": "as above"}]}, "the_precursor_alone": {"about": "One dose and purge of the precursor on the clean face at 400 °C, in rev-vdW-DF2's simulation.", "gases_given_off_less_taken_up_per_nm2": {"H2(g)": 7.9, "CO(g)": 3.4, "Ir(C2H4)2(acac)(g)": -1.8, "C2H4(g)": 1.7, "C2H2(g)": 1.2, "Hacac(g)": 0.11, "CH2CO(g)": 0.0063}, "left_on_each_nm2": {"C*": 3.2, "CH*": 1.2, "C2*": 0.9, "CHC*": 0.27}, "one_of_its_routes": "Ir(C2H4)2(acac)(g) → Ir(s) + 2 C2H4(g) + 2 CO(g) + 5/2 H2(g) + 2 CH* + C*", "steps": [{"step": "Ir(C2H4)2(acac)(g) → Ir(C2H4)2(acac)*", "values": "as above"}, {"step": "Ir(C2H4)2(acac)* → Ir(CH3C(O)CC(CH3)O)(C2H4)2* + H*", "values": "as above"}, {"step": "Ir(CH3C(O)CC(CH3)O)(C2H4)2* → Ir(C2H4)2* + CH3C(O)CC(CH3)O*", "note": "Its lowest proposed path had no saddle. Any further barrier is the height of a pose on that path over the lowest one.", "rev-vdW-DF2": [-0.29, 0.11, 11.4, 11.6, 11.8], "r²SCAN+rVV10": [-0.39, 0.14, 11.2, 11.4, 11.6], "optB88-vdW": [-0.26, 0.06, 11.9, 12.0, 12.1], "RPBE": [-0.54, 0.1, 11.6, 11.7, 11.9], "log10_prefactor": 12.6}, {"step": "CH3C(O)CC(CH3)O* → CH3C(C)O* + CH3CO*", "rev-vdW-DF2": [-0.19, 0.73, 5.0, 6.3, 7.1], "r²SCAN+rVV10": [-0.17, 0.74, 4.9, 6.2, 7.1], "optB88-vdW": [-0.17, 0.83, 4.0, 5.4, 6.4], "RPBE": [-0.48, 0.88, 3.5, 5.0, 6.0], "bonds_at_the_saddle": "C–C 1.90 Å", "log10_prefactor": 12.7}, {"step": "Ir(C2H4)2* → Ir(C2H4)* + C2H4*", "values": "as above"}, {"step": "CH3C(C)O* → CH3CO* + C*", "rev-vdW-DF2": [-0.16, 0.63, 5.1, 6.3, 7.0], "r²SCAN+rVV10": [-0.36, 0.52, 6.3, 7.2, 7.8], "optB88-vdW": [-0.11, 0.71, 4.3, 5.6, 6.5], "RPBE": [0.12, 0.95, 1.7, 3.4, 4.6], "bonds_at_the_saddle": "C–C 1.96 Å", "log10_prefactor": 11.8}, {"step": "Ir(C2H4)* → Ir* + C2H4*", "values": "as above"}, {"step": "CH3CO* → CH2CO* + H*", "times": "2", "values": "as above"}, {"step": "CH2CO* → CHCO* + H*", "times": "2", "values": "as above"}, {"step": "CHCO* → CO* + CH*", "times": "2", "values": "as above"}, {"step": "C2H4* → C2H4(g)", "times": "2", "values": "as above"}, {"step": "CO* → CO(g)", "times": "2", "values": "as above"}, {"step": "2 H* → H2*", "times": "5/2", "values": "as above"}, {"step": "H2* → H2(g)", "times": "5/2", "values": "as above"}, {"step": "Ir* → Ir(s)", "values": "as above"}]}, "by_thermodynamics": {"about": "Each reactant's most favourable overall reaction by itself or with the film, whatever its rate, among the calculated solids and this network's gases, by rev-vdW-DF2's free energy at 300 °C.", "Ir(C2H4)2(acac)": {"reaction": "Ir(C2H4)2(acac)(g) → Ir(s) + 17/4 C(s) + CO2(g) + 15/4 CH4(g)", "electronic energy, and free energy at 200, 300 and 400 °C with each gas at 1 bar, in eV": {"rev-vdW-DF2": [-4.35, -6.82, -7.28, -7.73], "r²SCAN+rVV10": [-4.37, -6.84, -7.31, -7.76], "optB88-vdW": [-4.28, -6.75, -7.21, -7.66], "RPBE": [-4.21, -6.68, -7.14, -7.59]}, "agreement": "The functionals agree on the sign at 300 °C, where they differ by up to 0.17 eV, or 2% of its mean size."}, "O2": {"reaction": "Ir(s) + O2(g) → IrO2(s)", "electronic energy, and free energy at 200, 300 and 400 °C with each gas at 1 bar, in eV": {"rev-vdW-DF2": [-2.81, -1.81, -1.61, -1.41], "r²SCAN+rVV10": [-2.98, -1.98, -1.78, -1.58], "optB88-vdW": [-3.06, -2.06, -1.87, -1.67], "RPBE": [-1.8, -0.8, -0.61, -0.41]}, "agreement": "The functionals agree on the sign at 300 °C, where they differ by up to 1.26 eV, or 86% of its mean size."}, "CH3OH": {"reaction": "CH3OH(g) → 1/4 CO2(g) + 3/4 CH4(g) + 1/2 H2O(g)", "electronic energy, and free energy at 200, 300 and 400 °C with each gas at 1 bar, in eV": {"rev-vdW-DF2": [-0.68, -0.99, -1.04, -1.09], "r²SCAN+rVV10": [-0.7, -1.01, -1.06, -1.11], "optB88-vdW": [-0.68, -0.99, -1.04, -1.1], "RPBE": [-0.78, -1.09, -1.15, -1.2]}, "agreement": "The functionals agree on the sign at 300 °C, where they differ by up to 0.11 eV, or 10% of its mean size."}}, "decomposition_in_the_gas": {"method": "Single points in Gaussian bases in our DFT code, on PBE0-D3(BJ) structures, for the single steps that a search with the learned potential OrbMol-v2 found likeliest. Saddles have transition-state theory's rates, and bonds that break without one a ceiling, from rejoining at every collision. The rates are for 10 Pa of the vapour in 100 Pa of N2, and are forward ones alone, so less is lost where the products rejoin. Surfaces, chains and routes of several steps aren't counted, and can be far faster. Against 5 measured rates of silanes' and aluminium alkyls' eliminations at high pressure, the rates were off by a mean factor of 18.1 in ωB97M-V, 19.8 in PBE0-D3(BJ) and 86.0 in r²SCAN-D4. As free-energy barriers, in ωB97M-V, 8 differences between them of over 0.2 eV (0.68 on average) were 29% off, and 100% had the right sign. So ωB97M-V missed our pass mark (tenfold, with differences under 50% off and 85% right in sign). No transition metal's rate was checked, nor the slowing at low pressure. These rates aren't in the simulation.", "Ir(C2H4)2(acac)": {"no_result": "It isn't given here."}, "O2": {"fastest_at_400_°C": "O2 → 2 O", "log10 of a ceiling on the calculated channels' forward rate per second at 200, 300 and 400 °C": {"ωB97M-V": [-48.3, -38.7, -32.0], "PBE0-D3(BJ)": [-49.1, -39.4, -32.5], "r²SCAN-D4": [-51.4, -41.2, -34.1], "ωB97M(2)": [-47.9, -38.4, -31.7], "CCSD(T)": [-45.8, -36.6, -30.2]}}, "CH3OH": {"fastest_at_400_°C": "CH3OH → CH3 + OH", "log10 of a ceiling on the calculated channels' forward rate per second at 200, 300 and 400 °C": {"ωB97M-V": [-27.2, -20.1, -15.0], "PBE0-D3(BJ)": [-26.3, -19.3, -14.4], "r²SCAN-D4": [-24.5, -17.9, -13.2], "ωB97M(2)": [-27.5, -20.3, -15.2], "CCSD(T)": [-26.8, -19.7, -14.8]}}}}, "simulated_growth": {"about": "Simulated every 25 °C. Growth is the metal's atoms a nm² in the last cycle, and counts from 0.15. It's unlimited, as in chemical vapour deposition, if it's over 30 or if a dose of the precursor by itself still deposits over a quarter as much after 200 to 1,900 s of it, on the shared steps, which lack any traps or routes that this cycle's add. That deposit may then still be changing, by tenfold or more. What one reactant deposits otherwise is named at about that share, and etching is a net loss of the metal. Such rates assume an endless supply of gas. Self-limited growth needn't be saturated, since the cycle may clear the residues that stop a reactant by itself. A window is where growth is self-limited, the metal's share of the deposit is within 9 at.% of the film's, the precursor doesn't go on depositing with its residues, and no foreign solid is named. One is named only if it's favoured at the end of every dose (in unlimited growth, of the precursor's), among the elements and the incomplete set of compounds, nearly all binary, that were calculated. The face also has to hold over one atom a nm² of each of its foreign elements, even if only in whole ligands, so a solid may be favoured within a window too. Of several, the one that gains most for each of its atoms is named, though another may be more stable. Wherever growth passed those tests as self-limited, up to five cycles were also run with the precursor's dose 100 times as long, and likewise with that of any co-reactant with Al or Zn. The precursor's part of a deposit is its metal, and that co-reactant's is all the rest. Unless that part was then under 4.5 atoms a nm², or under 7.5 times the usual growth, whole runs followed with the dose 10 and 100 times as long, and one that swings gives its mean. A rise from one length to the next is steep if each usual dose's length adds over 0.15 atoms a nm², and over a quarter of the usual growth. Growth doesn't count as self-limited where that part passes 45 atoms a nm² (80 for the precursor on a metal, with a co-reactant of Si or B, or with one of Al or Zn where the precursor alone deposits under 0.15) with or after a steep rise, even if it then levels off. Where the hundredfold dose gave under 45, but over 13.5 and over 22.5 times the usual growth, a dose 1,000 times as long was run too, which counts only if its own rise is steep. All those runs start from the clean face, which a longer dose can poison sooner, so a rise can be missed. The amounts are given up to 400 °C, and not for the further runs. All four functionals put every checked deposition from a halide, a carbonyl or RuO4 too far uphill, by about half of its enthalpy's mean size, so a lack of growth, or etching, may be false even where they agree.", "doubt": "Its outcome depends on steps whose tops weren't found. The precursor's carbon has no sink in the model's main runs, so any that stays shuts the face, and limits the growth by assumption. A lack of deposition by the precursor alone, or a window's upper end, is therefore no sign that it's stable. In the other limit, if its carbon can also become graphite with no barrier, which may be too easy, the precursor alone first goes on depositing at 150 °C in rev-vdW-DF2. Only bare C atoms and chains become graphite, so any other fragments can jam the face, and delay that by over 100 K. IrO2 or IrO3 leaves as fast as its vapour pressure in the model allows at 325 to 650 °C in rev-vdW-DF2; 500 to 650 °C in r²SCAN+rVV10; 325 to 650 °C in optB88-vdW. That rate is an upper bound, and the pressure can be several powers of ten off, so any etching, onset or end of growth there is unsure. Up to 400 °C the film is etched as IrO3 in only some functionals (350 to 400 °C in rev-vdW-DF2; 50 to 400 °C in RPBE), so that may be their error. At 50 °C that gas's vapour pressure is about 1e-21 Pa in rev-vdW-DF2, 1e-30 Pa in r²SCAN+rVV10, 1e-22 Pa in optB88-vdW and 1e2 Pa in RPBE. Whether rev-vdW-DF2 has a window rests on which adsorbates are assumed to crowd each other.", "rev-vdW-DF2": {"outcomes": {"50 to 100 °C": "no growth of Ir, with solid C favoured", "125 °C": "self-limited growth, with solid C favoured", "150 to 300 °C": "self-limited growth", "325 °C": "unlimited growth, with solid C favoured", "350 to 650 °C": "etching"}, "°C": [100, 150, 200, 250, 300, 350, 400], "Ir in a cycle": [0.02, 0.23, 1.0, 2.1, 0.85, -0.17, -6.2], "Ir from the precursor alone, with no sink for its carbon": [0.024, 0, 0, 0, 0.037, 0.18, 0.4], "Ir from the precursor alone, if its residues can form solids, and its carbon graphite, with no barrier": [0.028, 0.17, 2.0, 25, 220, 1400, 6400], "still_changing_in_the_last_cycle": "100 °C", "earlier_cycles_that_did_grow_where_the_last_doesn't,_if_ten_or_more": {"100 °C": 25}, "C left in broken ligands by its first dose": [9.4, 9.5, 10, 11, 9.8, 8.1, 6.7], "at_100_°C_where_the_cycles_give_no_growth": {"left_on_each_nm2": {"CH3C(O)O*": 6.1, "O*": 6.0, "Ir(C2H4)*": 0.13, "H*": 0.054}, "most_limiting_step": "CH3C(O)O* → CH2C(O)O* + H*, in the dose and purge of O2. Its barrier on the bare face is 1.30 eV. Made ten times faster both ways, it raises the growth a few cycles later from 0.017 to 0.076, the most of 4 tried that pile up no residue. Over the last 20 of 200 more cycles the mean growth is 0.19 with that haste, and 0.00056 without."}}, "r²SCAN+rVV10": {"outcomes": {"50 to 100 °C": "no growth of Ir, with solid C favoured", "125 to 225 °C": "self-limited growth, with solid C favoured", "250 to 350 °C": "self-limited growth", "375 to 575 °C": "unlimited growth, with solid C favoured", "600 to 650 °C": "etching"}, "°C": [100, 150, 200, 250, 300, 350, 400], "Ir in a cycle": [0.014, 0.27, 0.28, 1.3, 1.5, 0.68, 0.55], "Ir from the precursor alone, with no sink for its carbon": [0.016, 0, 0, 0, 0.021, 0.11, 0.4], "Ir from the precursor alone, if its residues can form solids, and its carbon graphite, with no barrier": [0.017, 0.031, 0.45, 4.9, 44, 300, 1600], "atoms a nm² in a cycle with longer doses of Ir(C2H4)2(acac)": {"350 °C": {"times as long": [1, 10, 100], "Ir": [0.68, 1.3, 7.4]}}, "still_changing_in_the_last_cycle": "100 °C", "C left in broken ligands by its first dose": [11, 11, 11, 9.8, 10, 9.6, 8.7], "at_100_°C_where_the_cycles_give_no_growth": {"left_on_each_nm2": {"O*": 8.8, "CH3C(O)O*": 5.8, "CH*": 0.44, "H*": 0.21}, "most_limiting_step": "CH* + OH* → CHOH*, in the dose and purge of CH3OH. Its barrier on the bare face is 1.02 eV. Made ten times faster both ways, it raises the growth a few cycles later from 0.013 to 0.038, the most of 4 tried that pile up no residue. Over the last 20 of 200 more cycles the mean growth is 0.12 with that haste, and 0.0087 without."}}, "optB88-vdW": {"outcomes": {"50 to 150 °C": "no growth of Ir, with solid C favoured", "175 to 225 °C": "self-limited growth, with solid C favoured", "250 to 300 °C": "self-limited growth", "325 to 400 °C": "unlimited growth, with solid C favoured", "425 to 650 °C": "etching"}, "°C": [100, 150, 200, 250, 300, 350, 400], "Ir in a cycle": [0, 0.053, 1.3, 1.5, 0.55, 0.96, 0.36], "Ir from the precursor alone, with no sink for its carbon": [0.018, 0, 0, 0.006, 0.094, 0.7, 2.2], "Ir from the precursor alone, if its residues can form solids, and its carbon graphite, with no barrier": [0.018, 0.24, 2.7, 32, 280, 1700, 7500], "atoms a nm² in a cycle with longer doses of Ir(C2H4)2(acac)": {"300 °C": {"times as long": [1, 10, 100], "Ir": [0.55, 1.4, 4.9]}}, "still_changing_in_the_last_cycle": "100 °C", "earlier_cycles_that_did_grow_where_the_last_doesn't,_if_ten_or_more": {"125 °C": 11, "150 °C": 24}, "C left in broken ligands by its first dose": [9.1, 9.1, 13, 14, 14, 10, 5.5], "at_150_°C_where_the_cycles_give_no_growth": {"left_on_each_nm2": {"CH3C(O)O*": 6.1, "O*": 3.6, "CO*": 0.18, "CH*": 0.084}, "most_limiting_step": "CH3C(O)O* → CH2C(O)O* + H*, in the dose and purge of O2. Its barrier on the bare face is 1.42 eV. Made ten times faster both ways, it raises the growth a few cycles later from 0.053 to 0.23, the most of 54 tried that pile up no residue. Over the last 20 of 200 more cycles the mean growth is 0.26 with that haste, and 0.053 without."}}, "RPBE": {"outcomes": {"50 to 650 °C": "etching"}, "°C": [100, 150, 200, 250, 300, 350, 400], "Ir in a cycle": [-40, -280, -1300, -4600, -12000, -26000, -49000], "Ir from the precursor alone, with no sink for its carbon": [0, 0, 0, 0, 0, 0, 0], "Ir from the precursor alone, if its residues can form solids, and its carbon graphite, with no barrier": [0, 0, 0, 0, 0, 0, 0], "C left in broken ligands by its first dose": [0, 0, 0, 0, 0, 0, 0]}, "rev-vdW-DF2, if every adsorbate crowds every other": {"50 to 225 °C": "no growth of Ir, with solid C favoured", "250 °C": "no growth of Ir, with solid IrO2 favoured", "275 to 325 °C": "self-limited growth, with solid C favoured", "350 °C": "unlimited growth, with solid C favoured", "375 to 650 °C": "etching"}}, "one_simulated_cycle": {"about": "Cycle 3 of rev-vdW-DF2's simulation at 225 °C, on each nm². Only the largest amounts are given.", "doses": [{"dose": "Ir(C2H4)2(acac)", "gases_given_off_less_taken_up": {"CO(g)": 8.6, "H2(g)": 4.8, "C2H4(g)": 2.7, "Ir(C2H4)2(acac)(g)": -2.0, "Hacac(g)": 0.16}, "left_after_its_purge": {"CH*": 5.8, "CH3C(C)O*": 1.0, "CCO*": 0.48, "CO*": 0.18, "CH2C*": 0.08}}, {"dose": "O2", "gases_given_off_less_taken_up": {"O2(g)": -17, "CO2(g)": 10, "H2O(g)": 4.6, "H2(g)": 0.0081}, "left_after_its_purge": {"O*": 11}}, {"dose": "CH3OH", "gases_given_off_less_taken_up": {"H2(g)": 53, "CH3OH(g)": -30, "CO(g)": 14, "CO2(g)": 6.8, "H2O(g)": 4.4, "HCHO(g)": 2.1}, "left_after_its_purge": {"CO*": 6.5, "CH*": 0.14}}]}, "simulated_window_up_to_400_°C": {"rev-vdW-DF2": "150 to 300 °C", "r²SCAN+rVV10": "250 to 350 °C", "optB88-vdW": "250 to 300 °C", "RPBE": "none", "agreement": "The functionals disagree on whether there is one.", "rev-vdW-DF2, if every adsorbate crowds every other": "none", "rev-vdW-DF2, if the steps whose tops weren't found have no barrier": "175 to 300 °C", "what the precursor's own deposition leaves of each window if its carbon can also become graphite with no barrier": {"rev-vdW-DF2": "none", "r²SCAN+rVV10": "none", "optB88-vdW": "none"}, "caveat": "Within rev-vdW-DF2's window, a long dose of the precursor by itself favours solid C. It might go on decomposing on that solid, which the model can't show, so a real window may end far lower.", "solids_within_a_cycle": "At 225 °C rev-vdW-DF2 favours solid C after Ir(C2H4)2(acac), by 0.87 eV an atom; and IrO2 after O2, by 0.47 eV an atom; and C after CH3OH, by 0.60 eV an atom. The model keeps such atoms on top, for another dose to remove, so a real film may be less pure, or that solid.", "self-limited growth, without the window's other conditions": {"rev-vdW-DF2": "125 to 300 °C", "r²SCAN+rVV10": "125 to 350 °C", "optB88-vdW": "175 to 300 °C", "RPBE": "none"}}}